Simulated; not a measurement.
{"formula": "Ba2V4Te3O18", "space_group": "C2/c", "property": "relaxed structure and ground state", "method": {"name": "optB86b-vdW", "program": "VASP 6.6.1", "in_general": "The crystal is relaxed with density functional theory in VASP, a plane-wave PAW code, using optB86b-vdW, a nonlocal van der Waals functional, with spin. DFT starts from a learned potential's guess (PET-MAD or PET-OMat) where that lies near the starting structure, and from the starting structure too where the guess goes far. A few collinear magnetic orders are tried wherever a moment survives, and the relaxation keeps the starting symmetry unless such an order lowers it. All this is at 0 K, for perfectly ordered crystals, without zero-point energy, spin–orbit coupling or a Hubbard U. VASP gives the energies, forces and stresses, and our own optimiser moves the atoms and the cell, with the stress corrected for the finite cutoff."}, "structure": {"cell": {"a": 19.913, "b": 5.554, "c": 14.752, "beta": 98.89}, "sites": [["Ba", "8f", 0.164, 0.0665, 0.292], ["V", "8f", 0.0169, 0.1021, 0.1009], ["V", "8f", 0.225, 0.015, 0.0859], ["Te", "4e", 0, 0.6193, 0.25], ["Te", "8f", 0.1106, 0.4146, 0.9688], ["O", "8f", 0.0247, 0.1899, 0.9821], ["O", "8f", 0.0447, 0.1473, 0.6844], ["O", "8f", 0.0557, 0.2188, 0.3764], ["O", "8f", 0.0781, 0.2898, 0.1498], ["O", "8f", 0.0926, 0.3252, 0.8419], ["O", "8f", 0.1672, 0.1254, 0.986], ["O", "8f", 0.1913, 0.2029, 0.6399], ["O", "8f", 0.1955, 0.4038, 0.4379], ["O", "8f", 0.2377, 0.2394, 0.1611]], "relaxed_in": "optB86b-vdW", "starting_structure": "a measured one from the Crystallography Open Database", "before_relaxation": {"space_group": "C2/c", "cell": {"a": 19.81, "b": 5.619, "c": 14.817, "beta": 98.87}, "sites": [["Ba", "8f", 0.164, 0.0646, 0.2953], ["V", "8f", 0.0176, 0.0934, 0.1012], ["V", "8f", 0.2258, 0.0166, 0.0868], ["Te", "4e", 0, 0.6253, 0.25], ["Te", "8f", 0.1101, 0.3997, 0.9691], ["O", "8f", 0.0253, 0.1855, 0.9816], ["O", "8f", 0.0456, 0.155, 0.6861], ["O", "8f", 0.0528, 0.2106, 0.3734], ["O", "8f", 0.0802, 0.2718, 0.1486], ["O", "8f", 0.0906, 0.3262, 0.8438], ["O", "8f", 0.1667, 0.1241, 0.9864], ["O", "8f", 0.1944, 0.2002, 0.6409], ["O", "8f", 0.1944, 0.4144, 0.4371], ["O", "8f", 0.237, 0.2387, 0.1606]]}}, "values": {"volume_Å3_per_atom": 14.93, "density_g_per_cm3": 4.74, "formation_energy_eV_per_atom": -2.238, "band_gap_eV": 2.79, "least_direct_gap_eV": 2.84, "magnetic_order": "none"}, "measured": ["Measured at an unlisted temperature: a = 19.810 Å, b = 5.619 Å, c = 14.817 Å and β = 98.87° (Liang et al., Journal of Solid State Chemistry, 2017; COD 1560485). The relaxed volume is 1.1% smaller. In the measured cell, the relaxed fractional coordinates put every atom within 0.12 Å of its measured place."], "notes_on_the_results": {"notes": ["Relaxed Ba₂V₄Te₃O₁₈: space group C2/c, 54 atoms in the primitive cell, 14.93 Å³ per atom, 4.74 g/cm³", "Neighbours: Ba has 10 O at 2.68 to 3.17 Å [1 more O at 3.78 Å]. V1 has 5 O (4 at 1.67 to 1.88 and 1 at 2.12 Å) [VO₅ square pyramid]. V2 has 4 O at 1.65 to 1.83 Å [VO₄ tetrahedron, uneven bonds, angles 105 to 115°]. Te1 and Te2 have 4 O at 1.92 to 2.15 Å. O1 has 2 V at 1.85 and 2.12 Å and 1 Te at 2.15 Å. O2, O6 and O8 have 1 V at 1.78 to 1.88 Å, 1 Te at 1.92 to 2.08 Å (V–O–Te 131 to 136°) and 1 Ba at 2.85 to 3.04 Å. O3 and O4 have 1 V at 1.67 to 1.68 Å and 1 Ba at 2.78 to 2.79 Å. O5 has 2 Te at 1.92 and 2.14 Å (127° apart) and 1 Ba at 2.76 Å. O7 has 1 V at 1.65 Å and 2 Ba at 2.82 and 3.17 Å. O9 has 1 V at 1.66 Å and 2 Ba at 2.68 and 2.77 Å. The shortest V–V distance is 3.16 Å and Ba–V 3.46 Å.", "DFT ends in this structure both from the starting structure and from a learned potential's guess.", "Formation energy: −2.238 eV per atom, from bcc Ba (space group Im-3m), bcc V (space group Im-3m), trigonal Te (space group P3_121) and O₂ molecules.", "Magnetism: no moments survive from a start with parallel spins.", "Band gap (optB86b-vdW): 2.79 eV, indirect, from the zone-boundary point k = (0.5, 0.5, 0) to Γ. The least direct gap is 2.84 eV, at a point near k = (0.06, 0.34, 0.03). Here k is in the reciprocal axes of the conventional cell."]}, "run_times": {"this_calculation": ["The learned potential PET-OMat, first guess at the structure, which DFT may not use (54 atoms): 11 s on 4 vCPUs (Intel Xeon).", "VASP, optB86b-vdW single point, 3 runs (54 atoms): from 15 min (10 k-points, spin-polarised, light settings) to 53 min (36 k-points) on 32 vCPUs, summing to 83 min.", "The learned potential PET-OMat, finite-difference Hessian to precondition DFT's relaxation, 2 runs (54 atoms): 15 to 17 s each on 4 vCPUs.", "VASP, optB86b-vdW relaxation, 2 runs (54 atoms): 26 min (9 k-points, 6 steps) and 52 min (10 k-points, 7 steps) on 32 vCPUs.", "VASP, optB86b-vdW single point with band energies (54 atoms, 15 k-points, bands at 75 k-points): 75 min on 32 vCPUs (AMD EPYC).", "Together these used 126 vCPU-hours."]}}